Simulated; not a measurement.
{"formula": "HfFe2", "space_group": "Fd-3m", "property": "phonon-limited electrical resistivity", "method": {"name": "Harmonic phonons and their coupling to each spin's electrons by linear response in PBEsol, without spin–orbit coupling, and then the Boltzmann equation with the spins held in the ground state's order, whose result our own script scales to the converged plasma energies", "program": "dft", "known_error": "It leaves out magnons and disorder of the spins, and in our tests it gave 0.24 to 0.79 times the measured resistivities of seven magnets that are ordered at 300 K, and Fe's current a polarisation of 21%, against 77% measured in a film (arXiv:2412.20531)."}, "notes": ["The mesh of phonons stands for a supercell 12 Å wide.", "The current is shared between the spins by Ziman's formula, as if only phonons scattered, and no collision flipped a spin.", "Magnons and disorder of the spins are left out. They add to the resistivity and mix the two spins' currents, the more so the nearer the ordering temperature is, which isn't calculated here.", "A magnet's phonons are interpolated plainly, with no correction from the mesh for the Fermi surface, which can put λ a fifth or more off.", "These numbers are for spins that are held in order, which can itself make directions differ. If the real crystal orders only below 300 K, or not at all, then at 300 K its current isn't polarised, and any disordered moments may scatter more than the phonons do.", "It's in PBEsol since the DFT code's linear response in r²SCAN doesn't take magnets.", "The remaining notes are on the crystal's structure and ground state.", "r²SCAN can give a metal moments that are too large, or that the real one lacks, and can choose the wrong order."], "caution": "Some of these results are doubtful; see the notes after them.", "structure": {"origin_choice": 2, "cell": {"a": 7.031}, "sites": [["Hf", "8a", 0.125, 0.125, 0.125], ["Fe", "16d", 0.5, 0.5, 0.5]], "relaxed_in": "r²SCAN", "starting_structure": "a calculated one from the Materials Project"}, "values": {"resistivity_300K_microohm_cm": 20, "current_weighted_mean_free_path_300K_nm": 6.0, "currents_spin_polarisation_towards_the_majority_percent": 11, "carriers_by_spin": {"majority": {"plasma_energy_eV": 3.0, "states_at_fermi_level_per_eV_per_atom": 0.4, "electron_phonon_coupling_lambda": 0.28, "transport_electron_phonon_coupling": 0.29}, "minority": {"plasma_energy_eV": 2.8, "states_at_fermi_level_per_eV_per_atom": 0.33, "electron_phonon_coupling_lambda": 0.32, "transport_electron_phonon_coupling": 0.32}}}, "ground_state": {"method": "r²SCAN", "program": "dft", "energy_above_hull_meV_per_atom": 0, "magnetic_order": "ferrimagnetic"}, "notes_on_the_results": {"notes": ["The values aren't for the structure given, but for the one to which it relaxes again in PBEsol, where its volume is 6.1% smaller. The moments within its atoms' spheres are 31% below the ground state's, and its net moment is 3.06 μB per formula unit, against the ground state's 3.69.", "Any mean free path isn't scaled to the converged plasma energies, and its convergence wasn't checked. With an eighth of the points on the mesh for the Fermi surface, the resistivity differs by 1%. For any spin that carries much of the current, the full mesh's density of states is within 3% of the converged one. The phonons' own mesh wasn't refined. At q = (0.5, 0.5, 0.5) in the reciprocal axes of the cell that is given, where a distortion would double the primitive cell, the phonons are merely interpolated, so an instability there could be missed."]}, "run_times": {"this_property": ["PBEsol single point, 2 runs (6 atoms, spin-polarised): 7 s (5×5×5 k-mesh) and 10 s (10×10×10 k-mesh) on 4 vCPUs (AMD EPYC).", "PBEsol relaxation (6 atoms, 432 k-points, spin-polarised, 6 steps): 10 s on 4 vCPUs (AMD EPYC).", "PBEsol DFPT electron–phonon coupling with its ground state and Boltzmann resistivity (6 atoms, 432 k-points, 16-point q-mesh, 8,192-point fine k- and q-mesh, spin-polarised): 17 min on 60 vCPUs (AMD EPYC).", "Together these used 17 vCPU-hours."]}}